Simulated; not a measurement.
{"formula": "Cs2Ni3S4", "space_group": "P6_3/mmc", "property": "point defect", "of": {"defect": "Ni vacancy"}, "method": {"name": "r²SCAN+rVV10 supercell at one k-point, searched from several starting structures in PBEsol, corrected for its size, and set against HSE06's band edges", "program": "VASP 6.6.1, with our DFT code for the band edges and the permittivity, and pydefect 0.10.1 for the correction"}, "notes": ["Charges from +2 to −2 were calculated, in a supercell of 54 atoms whose images lie 10.1 Å apart. There, at one mean-value k-point, away from Γ, VASP relaxed 24 defect structures with PBEsol, and then, with r²SCAN+rVV10, the best at each charge that the defect held. A relaxation stops, often at its first step in the second functional, once it is predicted to gain under 4 meV more in the first or 8 meV in the second, and that gain is counted. One that runs out of steps may have up to 50 meV left. The size correction (after Kumagai and Oba) uses a static permittivity of 6.4 to 8.9 by axis.", "Each charge's spin was chosen at a k-point that splits degenerate levels, and in PBEsol unless another came close there, so a higher one may be the true one.", "The remaining notes are on the crystal's structure and ground state.", "The gap in r²SCAN+rVV10 is typically 20 to 30% too narrow, by our tests."], "caution": "Some of these results are doubtful; see the notes after them.", "structure": {"cell": {"a": 5.81, "c": 14.951}, "sites": [["Cs", "4f", "1/3", "2/3", 0.0877], ["Ni", "6h", 0.8337, 0.6674, 0.25], ["S", "4e", 0, 0, 0.1548], ["S", "4f", "1/3", "2/3", 0.6548]], "relaxed_in": "r²SCAN+rVV10", "starting_structure": "a calculated one from the Materials Project"}, "values": {"host_band_gap_eV": 2.38, "stable_charges": null, "transition_levels": [{"charges": "+2/0", "above_valence_band_eV": null, "below_conduction_band_eV": null}, {"charges": "0/-1", "above_valence_band_eV": null, "below_conduction_band_eV": null}, {"charges": "-1/-2", "above_valence_band_eV": null, "below_conduction_band_eV": null}], "formation_energy_with_fermi_level_at_valence_band_top_eV": {"+2": null, "0": null, "-1": null, "-2": 4.54}, "formation_energy_with_fermi_level_in_mid_gap_eV": null, "growth_for_these_energies": {"favours_the_defect": "most", "chemical_potentials_from_elements_at_0_K_eV": {"Ni": -0.94}, "in_equilibrium_with": ["solid Cs₂S₃ from the Materials Project", "solid NiS₂ from the Materials Project"]}, "opposite_growth": {"chemical_potentials_from_elements_at_0_K_eV": {"Ni": 0.0}, "in_equilibrium_with": ["elemental Ni"], "adds_to_formation_energy_eV": 0.94}, "unpaired_electrons": {"+2": 0, "0": 2, "-1": 1, "-2": 0}}, "ground_state": {"method": "r²SCAN+rVV10", "program": "our DFT code", "energy_above_hull_meV_per_atom": 0, "magnetic_order": "none"}, "notes_on_the_results": {"notes": ["Aligned by the mean electrostatic potential, HSE06's valence-band top lies 0.76 eV below r²SCAN+rVV10's, and its conduction-band bottom 0.53 eV above r²SCAN+rVV10's, whose gap is 1.09 eV with the supercell's settings. Unless it is said below, a deep level stays put while those edges move, so its depth changes by that edge's shift.", "The level (+2/0) isn't settled: at a charge of +1, no state was found that holds its electron, but with a calculated band mass of 1.1 free-electron masses that would be bound too tightly for a hydrogen-like model. The charge of 0 may not be stable at all, since the state at a charge of +1 may lie lower.", "At a charge of −2, its 4 nearest S (at first 2.20 Å away) move about 0.2 Å outwards. At a charge of −1, with one unpaired electron and 81% of the atoms' spin on four Ni and two S, its 4 nearest S (at first 2.20 Å away) move about 0.2 Å outwards. At a charge of 0, with two unpaired electrons and 89% of the atoms' spin on four Ni and four S, its 4 nearest S (at first 2.20 Å away) move about 0.15 Å outwards. At a charge of +2, its 4 nearest S (at first 2.20 Å away) move by up to 0.1 Å outwards and 0.3 Å inwards.", "The following capture's numbers are only for information, and aren't settled, since the energy of one of its two charges isn't. At a charge of −1 the defect can capture a hole from the valence-band top, which frees 1.27 eV. The energy that the atoms then give to phonons is uncertain, since before they move the captured carrier may lie partly in a band, so it isn't given, and nor is what follows from it. Any error in HSE06's gap passes into these energies.", "At a charge of 0 or above, the vacancy's holes can bond the anions around it in many ways. So further starting structures brought those anions together, or moved one towards the empty site. The most promising new structures, if any, were also relaxed in r²SCAN+rVV10, and count where it finds them clearly lower. A still lower one isn't ruled out. Not every starting structure settled in the search for a distortion that traps a hole at a charge of −2, so a lower state at a charge of −1 may have been missed.", "This method gives each carrier all of its band edge's move from r²SCAN to HSE06, or none of it, though a carrier may really take a part. Carriers that several atoms near the defect share are given none, which may leave the calculated state too low at a charge of +2, 0 and −1. So the energy at a charge of +2, 0 or −1 turns on that, and isn't settled. That leaves the list of stable charges, the formation energy in mid-gap and the levels (+2/0), (0/−1) and (−1/−2) unsettled.", "These further numbers aren't settled. With a calculated band mass of 1.1 free-electron masses, a hydrogen-like model would bind the electron at a charge of +1 by roughly 0.97 eV, though it doesn't hold for so tight an orbit.", "A charge of +1 may be stable too, since there is only a bound on its energy.", "These numbers aren't settled, and are only for information. The charges that came out stable are +2, 0, −1 and −2. With the Fermi level at the valence-band top, the formation energy came out at 0.35 eV at a charge of +2, 1.30 eV at 0 and 2.58 eV at −1. Counted from the valence-band top, the runs put the level (+2/0) at 0.48 eV, the level (0/−1) at 1.27 eV and the level (−1/−2) at 1.97 eV. In mid-gap the formation energy came out at 1.30 eV.", "With the Fermi level less than 0.11 eV below the conduction-band bottom its energy is below zero, so it would form until it had pushed the Fermi level back.", "Another form of this crystal is 3 meV per atom lower, so this one may be unstable to a distortion that this supercell can't hold."], "on_the_method": {"known_error": "This sort of defect wasn't checked systematically, but donors' levels deeper than 0.1 eV were 0.4 eV from measured ones on average, and anion vacancies' 0.6 eV; formation energies were 0.5 eV off for Schottky and Frenkel pairs, nearly all in halides, and a like calculation of neutral oxygen vacancies was 0.8 eV off."}}, "run_times": {"this_property": ["Our DFT code, r²SCAN single point, 2 runs (18 atoms): 14 s (32 k-points) and 19 s (147 k-points) on 4 vCPUs (AMD EPYC).", "Our DFT code, r²SCAN single point with band energies, 3 runs (18 atoms, 32 k-points): from 10 s (bands at 33 k-points) to 11 s (bands at 42 k-points) on 16 vCPUs (AMD EPYC), summing to 31 s.", "Our DFT code, HSE06 single point with band energies (18 atoms, 50 k-points, bands at 3 k-points): 3.4 min on 16 vCPUs (AMD EPYC).", "Our DFT code, r²SCAN single point with band energies (18 atoms, 50 k-points, bands at 4 k-points): 12 s on 4 vCPUs (AMD EPYC).", "Our DFT code, r²SCAN DFPT Γ-point phonons, permittivity and Born charges with their ground state (18 atoms, 81 k-points, further k-points of its own for the field's response): 85 s on 16 vCPUs (AMD EPYC).", "pydefect, finite-size charge corrections, 20 runs: 2 to 3 s each on 4 vCPUs (AMD EPYC), summing to 50 s.", "Its runs, timed or not, include those on the perfect crystal, and any on an element, but not those behind its hull of competing phases."]}}